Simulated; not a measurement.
{"formula": "SrSbF5", "space_group": "Pbcm", "property": "lattice thermal conductivity", "of": {"temperature_K": 300}, "method": {"name": "the phonons' Boltzmann equation with three-phonon, four-phonon and isotope scattering, and wave-like tunnelling between branches, on forces from r²SCAN", "program": "The DFT code, phono3py 4.13 and FourPhonon 1.3, with our own scripts for the force constants", "known_error": "In our test of r²SCAN near 300 K on 7 crystals with such strongly damped phonons, it was typically a factor of 1.4 from the measured value, and mostly too low."}, "notes": ["The conductivity is a mean over directions, for the perfect lattice as it is at 0 K, whether or not that survives to this temperature.", "The force constants were fitted to the forces in 50 randomly displaced supercells, with Born charges found by perturbation theory with r²SCAN.", "The strongest bonds set the cubic forces' share, which says little of a loosely held atom.", "The carriers' medians are weighted by the heat that each mode carries, and that of the free path needn't be the product of the other two. These medians follow whichever modes still carry the heat, so more scattering can raise them.", "Branches are counted from the lowest at each wavevector.", "The phonons' mesh has 275 wavevectors, and a listed mode's share of the heat is that of all its equivalent wavevectors together. The modes nearest Γ also stand for the longer waves that the mesh misses, so their shares, and those of the lowest frequencies, depend on the mesh. The four-phonon rates are sampled at random, so the lifetime and share of a mode that is scattered mostly that way can be far off.", "Tunnelling between branches is in the conductivity, and is left out of the shares of the heat and of the medians.", "The grains' walls are taken to scatter every phonon. The values by axis within one grain have the bulk crystal's tunnelling.", "An element's sites are numbered in the order in which the structure lists them.", "Wavevectors q are in the reciprocal axes of the conventional cell.", "The values leave out spin–orbit coupling.", "The remaining notes are on the crystal's structure and ground state.", "The gap of a halide in r²SCAN is typically 25 to 35% too narrow, by our tests."], "caution": "Some of these results are doubtful; see the notes after them.", "values": {"conductivity_W_per_m_K": 0.96, "conductivity_by_axis_W_per_m_K": {"a": 0.78, "b": 0.85, "c": 1.2}, "isotopically_pure_conductivity_W_per_m_K": 0.96, "conductivity_in_100_nm_grains_W_per_m_K": 0.91, "conductivity_by_axis_within_one_100_nm_grain_W_per_m_K": {"a": 0.74, "b": 0.8, "c": 1.2}, "frequency_below_which_heat_is_carried_in_100_nm_grains_cm-1": {"50%": 48, "90%": 294}, "percent_of_heat_by_the_lowest_three_branches_in_100_nm_grains": 49, "lattice_thermal_diffusivity_mm2_per_s": 0.41, "isochoric_heat_capacity_MJ_per_m3_K": 2.36, "heat_carriers": {"median_free_path_nm": 3.7, "median_speed_km_per_s": 1.7, "median_lifetime_ps": 2.2, "percent_of_heat_capacity_that_carries_half_the_heat": 1.0}, "frequency_below_which_heat_is_carried_cm-1": {"50%": 40, "90%": 282}, "percent_of_heat_by_frequency_cm-1": {"0 to 50": 56, "50 to 100": 18, "100 to 150": 7, "150 to 200": 5, "200 to 250": 3, "250 to 300": 2, "300 to 350": 2, "350 to 400": 2, "over 400": 4}, "percent_of_heat_by_branch": {"1": 18, "2": 21, "3": 15, "4": 2, "5": 2, "6": 2, "7 to 84": 40}, "modes_that_carry_the_most_heat": [{"branch": 3, "at": "q = (1/11, 0, 0)", "equivalent_wavevectors": 2, "frequency_cm-1": 26, "speed_km_per_s": 3.5, "lifetime_ps": 9.2, "percent_of_heat": 2.9}, {"branch": 3, "at": "q = (0, 1/5, 0)", "equivalent_wavevectors": 2, "frequency_cm-1": 27, "speed_km_per_s": 3.2, "lifetime_ps": 9.1, "percent_of_heat": 2.7}, {"branch": 2, "at": "q = (0, 0, 1/5)", "equivalent_wavevectors": 2, "frequency_cm-1": 17, "speed_km_per_s": 2.7, "lifetime_ps": 18, "percent_of_heat": 2.7}, {"branch": 1, "at": "q = (1/11, 1/5, 1/5)", "equivalent_wavevectors": 8, "frequency_cm-1": 22, "speed_km_per_s": 2.0, "lifetime_ps": 7.5, "percent_of_heat": 2.5}, {"branch": 3, "at": "q = (0, 0, 1/5)", "equivalent_wavevectors": 2, "frequency_cm-1": 22, "speed_km_per_s": 3.2, "lifetime_ps": 11, "percent_of_heat": 2.5}, {"branch": 2, "at": "q = (0, 1/5, 0)", "equivalent_wavevectors": 2, "frequency_cm-1": 20, "speed_km_per_s": 2.6, "lifetime_ps": 12, "percent_of_heat": 2.4}, {"branch": 2, "at": "q = (1/11, 0, 1/5)", "equivalent_wavevectors": 4, "frequency_cm-1": 20, "speed_km_per_s": 2.3, "lifetime_ps": 11, "percent_of_heat": 2.4}, {"branch": 1, "at": "q = (0, 0, 1/5)", "equivalent_wavevectors": 2, "frequency_cm-1": 15, "speed_km_per_s": 2.4, "lifetime_ps": 19, "percent_of_heat": 2.4}], "heat_capacity_weighted_anharmonic_linewidth_percent_of_frequency": 7.7, "cubic_forces_at_classical_thermal_displacements_percent_of_harmonic": 20, "four_phonon_percent_of_heat_carrying_phonons_scattering": 18, "tunnelling_percent_of_conductivity": 48}, "structure": {"cell": {"a": 4.403, "b": 8.801, "c": 11.179}, "sites": [["Sr", "4c", 0.013, 0.25, 0], ["Sb", "4d", 0.3922, 0.0541, 0.25], ["F", "4d", 0.0764, 0.2146, 0.25], ["F", "8e", 0.0897, 0.5117, 0.6129], ["F", "8e", 0.4743, 0.703, 0.1119]], "relaxed_in": "r²SCAN", "starting_structure": "a measured one from the Crystallography Open Database"}, "ground_state": {"method": "r²SCAN", "program": "dft", "energy_above_hull_meV_per_atom": 0, "magnetic_order": "none"}, "notes_on_the_results": {"notes": ["The conductivity would be 16% higher without four-phonon scattering, and unchanged in the relaxation-time approximation.", "Our own correction for the longest sound waves, which phono3py's mesh samples poorly, gives 7% of the conductivity.", "Tunnelling isn't calculated again for the mean values without four-phonon scattering, with one isotope of each element and in grains, but is held at 0.46 W/(m K).", "By the fitted force constants, the lowest optical mode at Γ is 42 cm⁻¹, with 38% of its kinetic energy on F (26% on F3), 35% on Sb and 27% on Sr; and the lowest mode of the waves that double the cell, at q = (0, 1/2, 0), is 29 cm⁻¹, moving the atoms mostly along a, with 38% of its kinetic energy on Sb, 31% on F (14% on F3) and 30% on Sr. Under 40 cm⁻¹ the fit can be off by tens of cm⁻¹, and can hide a weak instability.", "At 300 K its phonons are strongly damped. Heat then also shifts their frequencies, which is left out, and can change the value by a third or more.", "A separate calculation of its harmonic spectrum, by frozen waves, found no imaginary mode at its own wavevectors.", "The remaining notes are on the crystal's structure and ground state.", "Learned potentials relaxed some other structures of this formula and put them higher, and DFT didn't calculate them, so one may still be lower."]}, "run_times": {"this_property": ["Drawing of randomly displaced supercells: 3 s on 4 vCPUs (Intel Xeon).", "r²SCAN single point, 50 runs: from 9 s (84 atoms, 4 k-points) to 34 s (140 atoms, 4 k-points) on 16 vCPUs (AMD EPYC), summing to 15 min.", "r²SCAN single point, 4 runs (84 atoms, 2 k-points): 21 s each on 4 vCPUs (AMD EPYC), summing to 84 s.", "r²SCAN DFPT permittivity and Born charges with their ground state (28 atoms, 24 k-points, further k-points of its own for the field's response): 21 s on 16 vCPUs (AMD EPYC).", "phono3py and FourPhonon, phonon Boltzmann transport with three-phonon scattering and randomly sampled four-phonon processes, after a fit of force constants to given forces (28 atoms, 275 three-phonon q-points): 4.8 min on 16 vCPUs (AMD EPYC).", "Together these used 5.5 vCPU-hours."]}}